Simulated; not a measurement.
{"formula": "Hg2CdMnO6", "space_group": "P-1", "property": "magnetic ground state among collinear orders", "method": {"name": "r²SCAN+U (U = 1.7 eV on Mn)", "program": "dft", "known_error": "On oxides and halides with a U in our tests, it told rightly whether a magnet has a net moment or is an antiferromagnet in 158 of 184, missed measured ordered moments by 0.3 μB on average, and gave an order to 10 of 11 that really have none. Its competing phases and elements may have used any of our builds. Put on one zero, their energies agreed within 0.13 meV per atom in nine of ten, but about one magnetic run in fifty ended in another state."}, "notes": ["The moments are spins alone, and a site's is that within a sphere whose radius is about 0.4 of its atom's shortest bond.", "The values with spin–orbit coupling rest on a further run, with no atom moved and the spins started along c. All the others leave it out.", "In our tests on oxides, the gap in r²SCAN with a U missed measured ones by 0.5 eV on average, and was about as often too wide as too narrow."], "caution": "Some of these results are doubtful; see the notes after them.", "structure": {"cell": {"a": 6.904, "b": 7.137, "c": 7.436, "alpha": 75.27, "beta": 67.86, "gamma": 64.21}, "sites": [["Hg", "2i", 0.158, 0.3512, 0.2905], ["Hg", "2i", 0.3394, 0.646, 0.707], ["Cd", "2i", 0.3323, 0.1406, 0.716], ["Mn", "2i", 0.2031, 0.8622, 0.1904], ["O", "2i", 0.0621, 0.0761, 0.669], ["O", "2i", 0.1444, 0.4837, 0.7525], ["O", "2i", 0.2314, 0.0728, 0.0477], ["O", "2i", 0.2764, 0.6737, 0.0656], ["O", "2i", 0.3696, 0.7768, 0.3302], ["O", "2i", 0.4486, 0.1964, 0.3633]], "relaxed_in": "r²SCAN+U (U = 1.7 eV on Mn)", "starting_structure": "a calculated one from the Open Quantum Materials Database"}, "values": {"magnetic_order": "antiferromagnetic", "kind_of_order_is_decided_in_this_method": true, "net_moment_μB_per_formula_unit": 0.0, "site_moments_μB": {"Mn": [0.84, -0.84]}, "with_spin_orbit": {"sizes_of_spin_moments_μB": {"Mn": 0.84}}, "without_it_on_the_same_k_points": {"sizes_of_spin_moments_μB": {"Mn": 0.84}}, "list_of_orders": [{"order": "spins opposed in all of the Mn–Mn pairs at 4.26 Å, all at 4.80 Å, none at 4.91 Å and all at 5.64 Å", "energy_meV_per_magnetic_atom": -1.4}, {"order": "spins opposed in all of the Mn–Mn pairs at 4.26 Å, none at 4.80 Å, none at 4.91 Å and none at 5.64 Å", "energy_meV_per_magnetic_atom": -1.2}, {"order": "the ground state's order (spins opposed in all of the Mn–Mn pairs at 4.26 Å, all at 4.80 Å, all at 4.91 Å and none at 5.64 Å)", "energy_meV_per_magnetic_atom": -1.1}, {"order": "spins opposed in all of the Mn–Mn pairs at 4.26 Å, all at 4.80 Å, none at 4.91 Å and none at 5.64 Å", "energy_meV_per_magnetic_atom": -1.0}, {"order": "parallel spins", "energy_meV_per_magnetic_atom": 0}]}, "ground_state": {"method": "r²SCAN+U", "program": "dft", "energy_above_hull_meV_per_atom": 120}, "notes_on_the_results": {"notes": ["By their coarse meshes of k-points, the list's energies can be several meV off.", "Spins are opposed in all of the Mn–Mn pairs at 4.26 Å and in all at 4.80 Å. The spins form alternating (0 1 −2) layers, 2.9 Å apart.", "This is the lowest state found from 23 collinear starts. The list's distances and energies, per Mn, are from rougher runs with fewer k-points, on the structure relaxed from parallel spins. With the full k-points, and relaxed only where that promised a gain, this state lies 1.1 meV per Mn below parallel spins. Relaxing this order promised next to no gain, so its structure is the one to which the parallel start relaxed. The order that is lowest in the list has no final run to set against this one, so the pattern of the opposed spins is in doubt. The list leaves out further states, from −0.9 up.", "The electrons with a U may settle in several states, and this is the lowest that a search found in this cell.", "The ground state's band edges weren't searched for again with spin–orbit coupling, so its gap with that may be too wide."]}}